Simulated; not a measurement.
{"formula": "SrLa2Ir", "space_group": "R-3m", "property": "orbital make-up of the electronic states", "method": {"name": "r²SCAN, with Löwdin's projections of the states", "program": "our DFT code", "known_error": "In our tests on 61 crystals, our DFT code and VASP agreed within 0.05 eV on a centre and 1 point on a share nine times in ten, but another choice of orbitals often changes a share by 10 to 60% of itself, and typically moves a centre by 0.1 eV, or by 0.3 for an early metal's d and 0.7 for a metal's p."}, "notes": ["Our DFT code projects the states on free atoms' orbitals, made orthogonal by Löwdin's method, and our own script averages over energy, so counts and shares are approximate.", "A shell's centre is the mean energy of the middle 80% of its filled states, over all its element's atoms, and its marks are the means around their 10% and 90% points. Its count includes its share of the bonds, so a formally empty shell has one too.", "Energies are from the Fermi level, and states are counted down to −12 eV, or −17 for La 5d. A shell may have gaps between its marks, so its centre is a mean and needn't be a level. Weight in a distant band can pull a mark far out, and the centre too.", "Densities of states are of both spins, and are converged to about 5%, except beside narrow peaks and in dips. Those at the Fermi level are averaged over about 0.1 eV, so beside a steep edge they take in its tail.", "The rest of the states lies in shells that aren't named, such as most elements' outer s, or in no orbital, as between the atoms. Most metals' empty p shells aren't projected on, so their neighbours' counts and shares take in part of that weight.", "The empty d shell of Sr is projected on for the shares, and not for the counts.", "The d shells of Sr and La are wide enough to take in part of the neighbours' states, so their weight in the filled states and at the Fermi level can be too high.", "The f shell of La is empty in the free atom, so its count is mixed in from other states, and its weight in the filled states and at the Fermi level depends much on the projection.", "These states are calculated without spin–orbit coupling, which would split Ir 5d."], "caution": "The crystal's structure or ground state is in some doubt; see the notes after the results.", "values": {"filled_shells": {"La 5d": {"electrons_per_atom": 2.1, "centre_eV": -2.14, "lower_mark_eV": -3.5, "upper_mark_eV": -0.3}, "La 4f": {"electrons_per_atom": 0.2, "centre_eV": -2.43, "lower_mark_eV": -3.3, "upper_mark_eV": -0.4}, "Ir 5d": {"electrons_per_atom": 8.0, "centre_eV": -2.84, "lower_mark_eV": -3.5, "upper_mark_eV": -2.4}}, "states_at_the_fermi_level_per_eV_per_atom": 0.79, "mean_states_per_eV_per_atom_in_ranges_from_the_fermi_level": {"−1.5 to 0 eV": 0.64, "−0.3 to 0 eV": 0.68, "0 to 0.3 eV": 1.06, "0 to 1.5 eV": 1.64}, "shares_at_the_fermi_level_percent": {"La 5d": 41, "Sr 4d": 30, "Ir 5d": 3, "La 4f": 3, "the rest": 22}, "states_at_the_fermi_level_per_eV_per_atom_of_its_element": {"Sr 4d": 0.94, "La 5d": 0.65, "La 4f": 0.054, "Ir 5d": 0.11}}, "structure": {"cell": {"a": 4.254, "c": 31.107}, "sites": [["Sr", "3a", 0, 0, 0], ["La", "6c", 0, 0, 0.2146], ["Ir", "3b", 0, 0, 0.5]], "relaxed_in": "r²SCAN", "starting_structure": "a calculated one from the Alexandria database"}, "ground_state": {"method": "r²SCAN", "program": "our DFT code", "energy_above_hull_meV_per_atom": 19, "magnetic_order": "ferromagnetic", "kind_of_order_is_decided_in_this_method": false}, "notes_on_the_results": {"notes": ["Within 1.5 eV of the Fermi level the density of states, per eV and atom and averaged over about 0.1 eV, is highest (2.32) at +0.90 eV. Within 1.5 eV of the Fermi level it is lowest (0.42) at the lower end of that range.", "The remaining notes are on the crystal's structure and ground state.", "Another structure of this formula, one from Alexandria in space group R3m, lies 19 meV per atom below the crystal.", "DFT often gives a metal weak moments that the real one lacks, so this one's may not be real."]}, "run_times": {"this_property": ["Our DFT code, r²SCAN single point with density of states, 2 runs (4 atoms, 10×10×10 k-mesh, 18×18×18 k-mesh for the density of states, spin-polarised): 52 to 56 s each on 16 vCPUs (AMD EPYC).", "Of these, the runs added for the analysis of the shells (methods run: r²SCAN) used 15 vCPU-minutes.", "Of these, the runs added for the analysis of the Fermi level (methods run: r²SCAN) used 14 vCPU-minutes.", "A calculation may also rest on runs that weren't added for it."]}}